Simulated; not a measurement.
{"formula": "NaLiPaTe3", "space_group": "Cmcm", "property": "Bader charges", "method": {"name": "r²SCAN+rVV10, with Bader's analysis of the density", "program": "our DFT code", "known_error": "In our tests on over 100 crystals, our DFT code's and VASP's mean charges of an element differed by 0.01 e in the median, and by about 0.3 e at most, in perchlorates, where our DFT code's match a calculation with all the electrons."}, "notes": ["Sites are numbered by element in the order of the structure's list, and are given only where an element's atoms differ by 0.05 e or more.", "A Bader charge is not an oxidation state: in a salt it's usually smaller, and in an alloy it also counts how the atoms share the space.", "Our own script averages the atoms' charges, and gives any maximum of the density on a bond between two like atoms of a non-metal or metalloid to those atoms.", "The values leave out spin–orbit coupling.", "The remaining notes are on the crystal's structure and ground state.", "Few compounds of Pa have been made, so a missing competing phase is likelier than usual.", "A partly filled 5f shell has several states in r²SCAN, and a calculation can end in one that is up to 0.1 eV per atom above the lowest, with another gap and another ranking of the magnetic orders.", "With moments on an open 5f shell, the gap in r²SCAN+rVV10 was typically one to two thirds of HSE06's in our tests, both without spin–orbit coupling, which may narrow them.", "With spin–orbit coupling a gap in r²SCAN+rVV10 is usually too narrow, so it needn't be nearer the real one than the gap without.", "r²SCAN+rVV10 can choose the wrong magnetic order, or give one to a crystal that really has none."], "caution": "The crystal's structure or ground state is in some doubt; see the notes after the results.", "values": {"mean_charges_e": {"Na": 0.88, "Li": 0.86, "Pa": 1.9, "Te": -1.21}, "charges_of_unlike_sites_e": {"Te1": -1.3, "Te2": -1.17}, "mean_basin_volumes_Å3": {"Na": 11.2, "Li": 3.7, "Pa": 23.5, "Te": 48.8}}, "structure": {"cell": {"a": 4.453, "b": 14.278, "c": 11.619}, "sites": [["Na", "4c", 0, 0.2462, 0.25], ["Li", "4c", 0, 0.5225, 0.25], ["Pa", "4a", 0, 0, 0], ["Te", "4c", 0, 0.9146, 0.25], ["Te", "8f", 0, 0.3609, 0.5659]], "relaxed_in": "r²SCAN+rVV10", "starting_structure": "a calculated one from the Open Quantum Materials Database"}, "ground_state": {"method": "r²SCAN+rVV10", "program": "our DFT code", "energy_above_hull_meV_per_atom": 42, "magnetic_order": "antiferromagnetic"}, "notes_on_the_results": {"notes": ["The remaining notes are on the crystal's structure and ground state.", "The ground state's moments on protactinium are the spins alone, without the orbital moments that spin–orbit coupling brings. The real moments on protactinium, and their order, may be quite different, or they may vanish.", "The ground state's band edges weren't searched for again with spin–orbit coupling, so its gap with that may be too wide."]}, "run_times": {"this_property": ["Our DFT code, r²SCAN+rVV10 single point with Bader charges (24 atoms, 60 k-points, spin-polarised): 5.2 min on 16 vCPUs (Intel Xeon)."]}}